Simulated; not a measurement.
{"formula": "Cu2GaBS4", "space_group": "I-4", "property": "lattice thermal conductivity", "of": {"temperature_K": 300}, "method": {"name": "the phonons' Boltzmann equation with three-phonon, four-phonon and isotope scattering, and wave-like tunnelling between branches, on forces from r²SCAN", "program": "The DFT code, phono3py 4.13 and FourPhonon 1.3, with our own scripts for the force constants", "known_error": "In our test of r²SCAN near 300 K on 44 crystals that are bonded in three dimensions, it lay typically 13% above single crystals' measured values and 50% above polycrystals', and one in ten was off by a factor of 2."}, "notes": ["The crystal is taken as perfectly ordered, and any mixing of its elements on one kind of site, as in a solid solution, would usually lower the conductivity, and greatly if their masses differ widely.", "The conductivity is a mean over directions, for the perfect lattice as it is at 0 K, whether or not that survives to this temperature.", "The force constants were fitted to the forces in 178 randomly displaced supercells, with Born charges found by perturbation theory with r²SCAN.", "The strongest bonds set the cubic forces' share, which says little of a loosely held atom.", "The carriers' medians are weighted by the heat that each mode carries, and that of the free path needn't be the product of the other two. These medians follow whichever modes still carry the heat, so more scattering can raise them.", "Branches are counted from the lowest at each wavevector.", "The phonons' mesh has 1,210 wavevectors, and a listed mode's share of the heat is that of all its equivalent wavevectors together. The modes nearest Γ also stand for the longer waves that the mesh misses, so their shares, and those of the lowest frequencies, depend on the mesh.", "Tunnelling between branches is in the conductivity, and is left out of the shares of the heat and of the medians.", "The grains' walls are taken to scatter every phonon. The values by axis within one grain have the bulk crystal's tunnelling.", "An element's sites are numbered in the order in which the structure lists them.", "Wavevectors q are in the reciprocal axes of the conventional cell.", "The remaining notes are on the crystal's structure and ground state.", "r²SCAN puts Cu's and Ag's filled d levels too high, so such a compound's gap is typically 0.6 to 1.1 eV too narrow, and can close."], "structure": {"cell": {"a": 5.138, "c": 9.851}, "sites": [["Cu", "2a", 0, 0, 0], ["Cu", "2c", 0, 0.5, 0.25], ["Ga", "2b", 0, 0, 0.5], ["B", "2d", 0, 0.5, 0.75], ["S", "8g", 0.2185, 0.2778, 0.8627]], "relaxed_in": "r²SCAN", "starting_structure": "a calculated one from the Open Quantum Materials Database"}, "values": {"conductivity_W_per_m_K": 6.9, "conductivity_by_axis_W_per_m_K": {"a": 6.7, "b": 6.7, "c": 7.2}, "isotopically_pure_conductivity_W_per_m_K": 7.0, "conductivity_in_100_nm_grains_W_per_m_K": 3.3, "conductivity_by_axis_within_one_100_nm_grain_W_per_m_K": {"a": 3.4, "b": 3.4, "c": 3.2}, "frequency_below_which_heat_is_carried_in_100_nm_grains_cm-1": {"50%": 61, "90%": 98}, "percent_of_heat_by_the_lowest_three_branches_in_100_nm_grains": 89, "lattice_thermal_diffusivity_mm2_per_s": 3.2, "isochoric_heat_capacity_MJ_per_m3_K": 2.14, "heat_carriers": {"median_free_path_nm": 120, "median_speed_km_per_s": 3.0, "median_lifetime_ps": 31, "percent_of_heat_capacity_that_carries_half_the_heat": 0.48}, "frequency_below_which_heat_is_carried_cm-1": {"50%": 49, "90%": 80}, "percent_of_heat_by_frequency_cm-1": {"0 to 30": 15, "30 to 40": 22, "40 to 50": 14, "50 to 60": 15, "60 to 70": 14, "70 to 80": 9, "80 to 90": 3, "90 to 100": 2, "over 100": 5}, "percent_of_heat_by_branch": {"1": 36, "2": 35, "3": 23, "4": 1, "5": 2, "6": 0, "7 to 24": 3}, "modes_that_carry_the_most_heat": [{"branch": 3, "at": "q = (1/11, 0, 0)", "equivalent_wavevectors": 4, "frequency_cm-1": 34, "speed_km_per_s": 5.7, "lifetime_ps": 67, "percent_of_heat": 5.8}, {"branch": 3, "at": "q = (0, 0, 1/5)", "equivalent_wavevectors": 2, "frequency_cm-1": 39, "speed_km_per_s": 5.6, "lifetime_ps": 90, "percent_of_heat": 4.6}, {"branch": 3, "at": "q = (1/11, 0, 1/5)", "equivalent_wavevectors": 8, "frequency_cm-1": 56, "speed_km_per_s": 5.6, "lifetime_ps": 28, "percent_of_heat": 4.4}, {"branch": 2, "at": "q = (1/11, 0, 0)", "equivalent_wavevectors": 4, "frequency_cm-1": 23, "speed_km_per_s": 3.8, "lifetime_ps": 100, "percent_of_heat": 4.0}, {"branch": 1, "at": "q = (1/11, 0, 1/5)", "equivalent_wavevectors": 8, "frequency_cm-1": 24, "speed_km_per_s": 2.7, "lifetime_ps": 100, "percent_of_heat": 3.8}, {"branch": 2, "at": "q = (1/11, 0, 1/5)", "equivalent_wavevectors": 8, "frequency_cm-1": 35, "speed_km_per_s": 3.7, "lifetime_ps": 39, "percent_of_heat": 2.6}, {"branch": 2, "at": "q = (1/11, 1/11, 1/5)", "equivalent_wavevectors": 8, "frequency_cm-1": 34, "speed_km_per_s": 3.0, "lifetime_ps": 59, "percent_of_heat": 2.4}, {"branch": 3, "at": "q = (1/11, 1/11, 1/5)", "equivalent_wavevectors": 8, "frequency_cm-1": 68, "speed_km_per_s": 5.4, "lifetime_ps": 18, "percent_of_heat": 2.3}], "heat_capacity_weighted_anharmonic_linewidth_percent_of_frequency": 1.9, "cubic_forces_at_classical_thermal_displacements_percent_of_harmonic": 17, "four_phonon_percent_of_heat_carrying_phonons_scattering": 9, "tunnelling_percent_of_conductivity": 2}, "ground_state": {"method": "r²SCAN", "program": "dft", "energy_above_hull_meV_per_atom": 9, "magnetic_order": "none"}, "notes_on_the_results": {"notes": ["The conductivity would be 10% higher without four-phonon scattering, and unchanged in the relaxation-time approximation.", "Our own correction for the longest sound waves, which phono3py's mesh samples poorly, gives 16% of the conductivity.", "Tunnelling isn't calculated again for the mean values without four-phonon scattering, with one isotope of each element and in grains, but is held at 0.12 W/(m K).", "By the fitted force constants, the lowest optical mode at Γ is 89 cm⁻¹, moving the atoms mostly perpendicular to c, with 76% of its kinetic energy on Cu (48% on Cu2 and 28% on Cu1) and 15% on S; and the lowest mode of the waves that double the cell, at q = (1/2, 0, 1/2), is 80 cm⁻¹, with 56% of its kinetic energy on Cu (36% on Cu2 and 19% on Cu1), 23% on S and 20% on Ga.", "A separate calculation of its harmonic spectrum, by frozen waves, found no imaginary mode at its own wavevectors."]}, "run_times": {"this_property": ["Drawing of randomly displaced supercells: 2 s on 4 vCPUs (AMD EPYC).", "r²SCAN single point, 70 runs: from 8 s to 23 s (both of those: 40 atoms, 12 k-points) on 16 vCPUs, summing to 13 min.", "r²SCAN single point, 112 runs: from 13 s (24 atoms, 16 k-points) to 35 s (24 atoms, 24 k-points) on 4 vCPUs (AMD EPYC), summing to 38 min.", "r²SCAN DFPT permittivity and Born charges with their ground state (8 atoms, 128 k-points, further k-points of its own for the field's response): 11 s on 16 vCPUs (AMD EPYC).", "phono3py and FourPhonon, phonon Boltzmann transport with three-phonon scattering and randomly sampled four-phonon processes, after a fit of force constants to given forces (8 atoms, 1,210 three-phonon q-points): 2.9 min on 16 vCPUs (AMD EPYC).", "Together these used 6.9 vCPU-hours."]}}